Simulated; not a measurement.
{"material": "amorphous Sn₅₀In₃₀Ge₂₀ oxide", "nominal_atomic_percent": {"Ge": 7.02, "In": 10.53, "O": 64.91, "Sn": 17.54}, "how_its_cells_were_made": "The learned potential PET-MAD-S 1.6 cooled 6 melts of about 98 atoms (starting temperature 3400 to 3800 K) at 76 to 84 K/ps, with its pressure corrected to DFT's, to 45% of their starting temperature, and then to 300 K in a few ps. VASP, in r²SCAN+rVV10 without spin, then relaxed each glass's atoms and volume at 0 K. Springs kept the hot anions from pairing. So fast a quench leaves more disorder than a real glass has, and the composition may really crystallise or unmix.", "cell": "Number 6 of 6. One cell's values scatter about the glass's.", "atoms_in_the_cell": {"Ge": 7, "In": 10, "O": 63, "Sn": 17}, "structure": {"method": "A learned potential's quench, last relaxed in r²SCAN+rVV10 by our DFT code.", "cubic_cell_side_angstrom": 10.793, "positions_angstrom": {"Ge": [[5.26, 5.78, 8.61], [6.93, 7.41, 2.28], [7.91, 5.37, 7.4], [4.83, 3.36, 10.39], [8.76, 10.49, 5.03], [5.31, 10.25, 1.36], [7.32, 1.46, 9.44]], "In": [[7.72, 2.23, 6.62], [1.2, 8.08, 8.88], [7.6, 4.32, 0.86], [0.11, 4.49, 6.21], [0.37, 0.69, 7.14], [9.65, 6.81, 0.09], [10.14, 10.74, 10.5], [10.71, 3.24, 3.22], [3.47, 5.23, 5.66], [6.87, 8.96, 9.9]], "O": [[7.25, 4.31, 6.17], [9.54, 4.84, 7.81], [7.89, 6.13, 3.77], [5.23, 9.61, 3.11], [2.69, 9.74, 4.07], [0.53, 2.78, 7.63], [10.48, 6.66, 2.05], [4.68, 8.68, 5.41], [9.49, 3.41, 5.04], [9.31, 4.74, 10.51], [4.5, 9.9, 7.61], [8.65, 7.95, 9.51], [9.74, 0.35, 3.76], [4.14, 3.84, 4.12], [6.2, 8.66, 1.03], [8.73, 2.34, 8.72], [5.44, 10.55, 10.28], [0.23, 8.83, 10.65], [9.2, 8.88, 5.6], [3.32, 3.26, 6.46], [1.37, 3.81, 4.65], [10.53, 1.98, 0.07], [6.13, 0.91, 1.97], [4.22, 1.0, 4.98], [2.51, 0.81, 7.71], [3.59, 10.54, 1.34], [2.98, 5.59, 2.48], [0.39, 8.57, 4.1], [6.86, 5.05, 8.78], [2.86, 8.98, 9.74], [2.49, 7.94, 1.83], [7.17, 9.42, 7.81], [4.93, 6.2, 6.9], [4.08, 2.06, 9.36], [8.87, 3.59, 2.43], [0.94, 4.04, 1.55], [1.98, 0.64, 10.38], [1.6, 3.54, 9.81], [8.18, 8.55, 2.85], [10.65, 7.44, 7.47], [6.4, 1.42, 7.98], [5.44, 7.5, 9.0], [2.79, 6.94, 4.67], [7.68, 6.46, 1.0], [6.54, 2.68, 10.53], [0.56, 10.5, 1.7], [1.86, 9.01, 6.8], [4.13, 4.49, 9.03], [7.0, 2.22, 4.63], [5.42, 4.89, 0.38], [9.19, 0.75, 6.39], [10.51, 6.2, 5.0], [8.05, 0.09, 10.28], [0.96, 6.37, 10.28], [10.36, 10.07, 8.4], [1.77, 5.75, 6.82], [7.04, 10.35, 5.07], [1.48, 0.8, 5.34], [5.34, 6.79, 2.87], [6.41, 4.03, 2.63], [3.73, 3.05, 1.02], [1.66, 1.76, 2.87], [7.67, 7.04, 6.92]], "Sn": [[10.29, 3.45, 9.41], [1.75, 2.33, 0.76], [7.79, 4.09, 4.09], [5.93, 0.68, 3.91], [3.71, 0.01, 9.26], [3.3, 10.21, 6.0], [3.84, 8.14, 3.45], [9.02, 8.59, 7.61], [2.6, 2.87, 8.22], [9.52, 7.38, 3.75], [5.72, 8.25, 7.03], [1.13, 7.45, 5.75], [2.0, 9.52, 0.73], [4.62, 4.66, 2.29], [2.77, 2.41, 4.61], [0.86, 10.52, 3.63], [1.48, 6.05, 1.39]]}}, "density": {"method": "The volume that VASP's r²SCAN+rVV10 gave after the learned potential's quench.", "known_error": "It was 4% from the measured density (root mean square) in 45 oxide glasses and dense films.", "g_per_cm3": 6.18}, "thermal_conductivity": {"method": "Calculated by the harmonic theory of Allen and Feldman, in r²SCAN+rVV10 without spin, by our plane-wave PAW DFT code. That relaxed the cell's atoms again at its volume, to 0.003 eV/Å, and found its force constants by perturbation theory, at 500 eV and Γ. They were interpolated to 4×4×4 wavevectors, with the long-ranged forces of the Born charges. A mode's diffusivity sums its couplings to the others by the heat flux, and we gave that sum's delta function a Gaussian's standard deviation of 1.1 meV, which is four spacings of the lower half of the modes. The modes have Bose–Einstein statistics, and the structure is frozen at every temperature. Anharmonicity, the long free paths of sound waves, any electrons' heat and a film's interfaces are left out.", "known_error": "It usually reads low, and it failed its check on films. For about 55 bulk oxide glasses at room temperature, it gave a median 0.8 of the measured value, and 0.65 to 1.1 for eight in ten. About a quarter of those were measured as diffusivities, which we multiplied by our own heat capacities. For 19 oxide and nitride films the median was 0.8 too, but that range was 0.5 to 1.6, and it predicted the changes between one laboratory's films no better than assuming none. In–Zn and In–Ga–Zn oxides read 0.45 to 0.75, and no oxide of Hf or Zr could be checked. Other temperatures are nearly unchecked, and the cold values can be much lower still, as Si₃N₄'s was at 100 K.", "at_300_k_w_per_m_k": 0.725, "along_x_y_and_z_at_300_k_w_per_m_k": [0.737, 0.693, 0.743], "by_temperature_w_per_m_k": {"100 K": 0.404, "150 K": 0.531, "200 K": 0.619, "250 K": 0.681, "300 K": 0.725, "400 K": 0.779, "500 K": 0.809, "600 K": 0.827}}, "dielectric_response": {"method": "Perturbation theory in r²SCAN+rVV10 by our DFT code, on a shifted 2×2×2 mesh, with the ions' part from the harmonic modes at Γ. One soft mode can dominate that part in a cell.", "known_error": "These weren't themselves checked against measurements. In 356 oxide cells both constants were a median 2% above those of a method in VASP, whose static constant erred by about 25% against measured oxides. That one was 1.6 to 1.8 times too high for five of nine films with much La or Zr, and only 0.4 to 0.6 of the four highest measured constants, those of Nb₂O₅, SrTa₂O₆, LaLuO₃ and a bismuth borate.", "electronic_dielectric_constant": 4.05, "static_dielectric_constant": 14.2, "mean_born_charges_e": {"Ge": 3.53, "In": 3.28, "O": -2.02, "Sn": 4.09}}, "run_times": ["r²SCAN+rVV10 relaxation, perturbation theory with a field and Allen–Feldman sums in our DFT code (97 atoms): 689 s on 16 vCPUs (AMD EPYC)."]}